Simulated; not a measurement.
{"property": "XPS core-level shifts at a defect", "host": "quartz-type GeO₂", "formula": "GeO2", "space_group": "P3_121", "defect": "Al on a site of Ge next to an interstitial H", "symbol": "Al_Ge–H_i(0)", "charge": 0, "series": ["Core-level shifts of Al in quartz-type GeO₂", "Core-level shifts of the host's atoms around a guest on a site of Ge next to an interstitial H in quartz-type GeO₂"], "method": "Every value is calculated by DFT, and not measured, in the plane-wave PAW program VASP 6.6.1. The cell has 126 sites, on a lattice from r²SCAN in our DFT code, with one mean-value k-point, a cutoff of 410 eV, a finer grid for the density than usual and the PAW files Al_GW, Ge_d_GW, H and O. The start is the lowest state of this charge in an earlier search of many sites, shapes and spins, in r²SCAN and HSE06. Its relaxation is in the meta-GGA r²SCAN, as a closed shell. That state's bonds, charges and core levels are used to choose at most three atoms, within 5.5 Å of the defect. On that structure, r²SCAN, the screened hybrid HSE06 and the GGA PBEsol give each one's binding energy as the difference of two total energies (ΔSCF), without and with a whole core hole. Its electron leaves the cell, the valence electrons relax, and the atoms and the other core electrons are held. The hole has no spin, and there is no spin–orbit coupling. Such an energy holds a constant of the PAW file, so only its shift is given, from a reference in the same supercell. Our own code aligns each cell with the perfect one by its far atoms' core levels, and takes out the potential of a charged defect's images, as Kumagai and Oba's point charges (Phys. Rev. B 89, 195205) in the crystal's calculated static permittivity. Bader charges are from critic2, with the smooth valence density summed in the whole density's basins, so they can differ from all-electron ones. The warm-ups start from neutral atoms' density, which in a charged cell draws a harmless warning from VASP's mixer (BRMIX).", "definitions": "A positive shift is to a higher binding energy. It's that between two peaks of one sample, with one Fermi level, in the limit of few defects. A defect that moves the Fermi level also moves all the peaks together, which isn't counted. A charged defect's own potential is counted, with no screening by free carriers or by a nearby defect of the other sign. The initial-state part is from the Kohn–Sham core level in the ground state, and the screening part is the rest, which is negative where the electrons screen the hole better than at the reference. The final state is the one that an SCF with a closed shell reached, and there are no satellites, widths or intensities. Few atoms lie beside a dilute defect, so a shift doesn't show that its peak could be seen. A small v is a vacancy.", "lab_check": "This method missed its lab check, whose mark was a mean miss of 25%. On 36 shifts of a host's atom with one or two known bonds changed, r²SCAN's mean miss was 0.63 eV, or 56% of the measured shifts' mean size (59% in HSE06 and 52% in PBEsol). Of the 34 that were measured at 0.3 eV or more, it gave 33 the right sign and 1 almost no shift, but it gave the smaller shift of Si–H in silicon the wrong sign. All are lines of O, C, Si, Ge or As, so no metal's line was checked, and none was measured at a lone defect in a bulk crystal. They are of the same bond at a surface, at an interface or in a film, where its strain, screening and charge differ. Our shift was too large in 13 of the 14 where our defect was charged (mostly O–H), and too small in 15 of the 22 where it was neutral. On 6 shifts between two forms of a guest, mostly in heavily doped or implanted samples, r²SCAN's mean miss was 2.55 eV (89%), with every sign right. Most of that miss is from two shifts in SiO₂ between forms of opposite charge, which it made about 2.5 times too large.", "known_error": "In our tests in r²SCAN, a cell about twice as large moved 35 shifts at 16 charged defects by a mean 0.02 eV (1.5% of their mean size) and at most 0.08, and 12 shifts at 6 neutral ones by a mean 0.04 eV (6%) and at most 0.15, at a deep defect in silicon. A cutoff of 600 eV with harder PAW files for the light elements moved 20 shifts by a mean 0.01 eV (0.7%). Like atoms' core levels in the perfect cells differ by up to 0.04 eV, and mostly by under 0.01, so a shift of under 0.1 eV means little. Searching 61 defects again, with three times the random moves, found a lower state at 7 of their 183 stable charges (4%).", "notes": ["H has no core level.", "In our tests on a few gas molecules, the frozen core of this PAW file for Al put two Al 2p shifts a mean 0.15 eV (12%) off all-electron ΔSCF's in PySCF."], "lines": [{"line": "Al 2p", "atom": "Al1", "which": "the defect's own Al", "neighbours_in_r²SCAN": "4 O at 1.71 to 1.89 Å", "Bader_charge_in_r²SCAN_e": 2.5, "against": "the line of Al_Ge(-1) in the same crystal", "shift_eV": {"r²SCAN": 1.36, "HSE06": 1.4, "PBEsol": 1.32}, "agreement_between_methods": "The three methods agree on the sign. They span 0.08 eV, or 6% of their mean size.", "parts_in_r²SCAN_eV": {"initial_state": 1.32, "screening": 0.04}, "alignment_and_images_included_in_r²SCAN_eV": 0.58, "reference_sites_in_r²SCAN": [{"neighbours": "4 O at 1.75 Å", "Bader_charge_e": 2.5}]}, {"line": "O 1s", "atom": "O3", "which": "an O that is bonded to H, and is on or near a site of its own, 1.0 Å from the nearest part of the defect", "neighbours_in_r²SCAN": "1 H at 0.99 Å, 1 Ge at 1.82 Å and 1 Al at 1.89 Å", "Bader_charge_in_r²SCAN_e": -1.38, "against": "the line of O in the perfect crystal", "shift_eV": {"r²SCAN": 2.08, "HSE06": 2.09, "PBEsol": 1.94}, "agreement_between_methods": "The three methods agree on the sign. They span 0.15 eV, or 7% of their mean size.", "parts_in_r²SCAN_eV": {"initial_state": 1.4, "screening": 0.68}, "alignment_and_images_included_in_r²SCAN_eV": 0.02, "reference_sites_in_r²SCAN": [{"neighbours": "2 Ge at 1.75 to 1.76 Å", "Bader_charge_e": -1.26}]}, {"line": "O 1s", "atom": "O6", "which": "of the O at and around the defect, the one with the largest negative initial-state shift, which is on or near a site of its own, 1.7 Å from the nearest part of the defect", "neighbours_in_r²SCAN": "1 Ge at 1.71 Å and 1 Al at 1.73 Å", "Bader_charge_in_r²SCAN_e": -1.41, "against": "the line of O in the perfect crystal", "shift_eV": {"r²SCAN": -0.84, "HSE06": -0.89, "PBEsol": -0.82}, "agreement_between_methods": "The three methods agree on the sign. They span 0.07 eV, or 8% of their mean size.", "parts_in_r²SCAN_eV": {"initial_state": -1.1, "screening": 0.26}, "alignment_and_images_included_in_r²SCAN_eV": 0.02, "reference_sites_in_r²SCAN": [{"neighbours": "2 Ge at 1.75 to 1.76 Å", "Bader_charge_e": -1.26}]}], "structure_in_r²SCAN": {"shape": "One Al lies on a 4-fold site of Ge, with 4 O at 1.71 to 1.89 Å. One H lies between the sites, with 1 O at 0.99 Å. Those two atoms are 2.42 Å apart.", "largest_force_eV_per_Å": 0.03, "triplet_above_the_closed_shell_at_this_structure_and_k_point_eV": 4.45, "nearest_and_most_shifted_atoms": {"columns": "atom, x, y and z (Å from the defect's middle), Bader charge (e), and initial-state shift (eV; Al 2p, Ge 2p and O 1s) from its own site in the perfect crystal, or for one of the defect's own atoms from its reference", "rows": ["Al1 0.570 0.905 -0.564 +2.50 +1.32", "H2 -0.570 -0.905 0.564 +0.68 –", "O3 0.281 -0.438 0.740 -1.38 +1.40", "O4 -0.023 2.352 0.132 -1.42 -1.09", "O5 2.249 0.972 -0.920 -1.41 -1.07", "O6 -0.304 0.180 -1.863 -1.41 -1.10", "O7 -2.361 -1.892 0.181 -1.27 +0.37", "Ge8 1.458 -1.647 1.429 +2.51 +0.57", "O9 0.378 -2.913 1.938 -1.26 +0.28", "O10 -0.252 -3.254 -0.942 -1.26 +0.11", "O11 -2.584 -1.127 2.872 -1.26 +0.06", "Ge12 -1.911 -3.487 -0.435 +2.51 +0.18", "Ge13 3.067 0.375 -2.314 +2.51 -0.37", "Ge14 -1.925 0.401 -2.375 +2.51 -0.37", "O15 -2.117 1.443 1.928 -1.27 -0.09", "Ge16 -3.542 -1.531 1.460 +2.51 +0.15"]}, "references": {"Al_Ge(-1)": "One Al lies on a 4-fold site of Ge, with 4 O at 1.75 Å."}, "primitive_cell_Å": ["4.9873 0.0000 0.0000", "-2.4936 4.3191 0.0000", "0.0000 0.0000 5.6746"], "supercell_matrix": [[0, 1, -2], [2, -1, 0], [-3, -2, 0]], "nearest_image_Å": 12.4}, "run_times": ["r²SCAN relaxation in VASP, with core levels and a triplet's single point, 2 runs (126 to 127 atoms): 1,452 to 1,749 s each on 16 vCPUs (AMD EPYC).", "r²SCAN relaxation of the perfect cell in VASP, with core levels (126 atoms): 855 s on 16 vCPUs (AMD EPYC).", "r²SCAN single point in VASP, and its Bader charges in critic2, 3 runs (126 to 127 atoms): 352 to 512 s each on 16 vCPUs (AMD EPYC).", "r²SCAN single points without a core hole and with each, in VASP, from a semilocal warm-up, 3 runs (126 to 127 atoms): 526 to 1,126 s each on 16 vCPUs (AMD EPYC).", "HSE06 single point without a core hole, in VASP, from a semilocal warm-up, 3 runs (126 to 127 atoms): 1,327 to 1,550 s each on 16 vCPUs (AMD EPYC).", "HSE06 single point with a core hole, in VASP, from a semilocal warm-up, 5 runs (126 to 127 atoms): 1,053 to 1,567 s each on 16 vCPUs (AMD EPYC, Intel Xeon).", "PBEsol single points without a core hole and with each, in VASP, from a semilocal warm-up, 3 runs (126 to 127 atoms): 282 to 384 s each on 16 vCPUs (AMD EPYC).", "PBEsol single point without a core hole, in VASP, from a semilocal warm-up (126 atoms): 123 s on 16 vCPUs (AMD EPYC)."]}